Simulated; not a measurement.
{"material": "Sb(0001) on C(001) (diamond structure)", "family": "metal films on covalent crystals", "design": {"metal": "Sb(0001)", "substrate": "diamond(001)"}, "interface": "Sb(0001) on C(001) (diamond structure)", "metal_structure": "α-arsenic", "model": "A clean film on a clean face, at 0 K. It is strained to a common cell with at least six of its atoms to a layer, and never to a smaller one or a multiple of that, even where the two lattices match, so it usually meets the face at many different sites. The work of adhesion is the work to part them, or twice the metal's surface energy if that is less. The contact angle follows from it by the Young–Dupré equation.", "method": "r²SCAN+rVV10 with PAW at 450 eV, in the DFT code. The learned potential PET-MAD searched for the face's reconstruction and the film's placing, and DFT relaxed the lowest that it found, with the ceramic's lower half held and the film's outer layers rigid. There is no dipole correction. Each material's crystal and surface energy, and an insulator's band edges, were calculated once beforehand, and aren't among this design's timed runs.", "check_against_measurements": {"summary": "This method failed its check. The work of adhesion was compared with published wetting, mostly read at second hand. Nearly all is of liquid drops, whose works were divided by 0.78, the median ratio of the liquids' measured tensions to the calculated surface energies. On 27 pairs, changes were 0.65 J/m² off, where 0.45 was allowed and predicting none gives 0.61, and the values were 0.7 J/m² too high on average, perhaps because the measured faces were oxidised. Changes of metal on one crystal were 0.44 off, against 0.70, and changes of crystal 0.92, against 0.36. The angle was not scored, and the height and the barrier are unchecked. Only six of the listed crystals were compared, and no film of Sb, Bi or a compound.", "properties": {}}, "caution": "Some of these results are doubtful; see the notes after them.", "work_of_adhesion_J_per_m2": 0.6, "work_to_part_J_per_m2": 1.45, "work_to_part_before_sides_relax_J_per_m2": 3.78, "work_to_part_by_PET_MAD_J_per_m2": 0.28, "given_back_as_sides_relax_J_per_m2": {"film": 0.96, "ceramic": 1.37}, "contact_angle_degrees": 0, "metal_surface_energy_J_per_m2": 0.3, "ceramic_surface_energy_mean_of_both_faces_J_per_m2": 5.57, "first_layer_above_highest_ceramic_atom_angstrom": 1.76, "first_layer_to_nearest_ceramic_atom": {"Sb–C": {"least_angstrom": 2.22, "mean_angstrom": 2.28, "film_atoms": 6, "film_atoms_near_the_least": 6, "near_means_within_angstrom": 0.35}}, "in_the_top_angstrom_of_a_cell_of_the_bare_face": "4 C", "area_angstrom2": 101.3, "film_principal_strains": [0.0688, -0.0263], "angle_as_laid_between_film_shortest_in_plane_bond_and_face_shortest_repeat_degrees": 21.8, "k_mesh": [3, 2, 1], "electron_barrier_with_HSE06_edges_eV": 4.08, "ceramic_HSE06_gap_on_its_mesh_eV": 5.34, "barrier_range_over_the_middle_atoms_eV": 0.42, "barrier_definition": "The bulk's HSE06 conduction edge, lined up on the electrostatic potential at the slab's middle atoms, less the slab's r²SCAN+rVV10 Fermi level. The range is the span of those atoms' line-ups. That span is between single sites of a thin, relaxed slab, and isn't the mean's error. In 173 test designs the innermost atoms alone moved the mean by at most about 0.25 eV.", "bulk_HSE06_and_r2SCAN_edges_seconds_on_16_CPUs": 7, "crystals": ["Sb is indexed in R-3m, with a = 4.328 Å, c = 11.344 Å, as DFT relaxed it. It started from the Crystallography Open Database's entry 9009655, which PET-MAD relaxed first."], "structure_relaxed_by_PET_MAD": {"cell_angstrom": [[5.032, 7.548, 0.0], [-10.064, 5.032, 0.0], [0.0, 0.0, 29.74]], "elements": ["C", "C", "C", "C", "C", "C", "C", "C", "C", "C", "C", "C", "C", "C", "C", "C", "C", "C", "C", "C", "C", "C", "C", "C", "C", "C", "C", "C", "C", "C", "C", "C", "C", "C", "C", "C", "C", "C", "C", "C", "C", "C", "C", "C", "C", "C", "C", "C", "C", "C", "C", "C", "C", "C", "C", "C", "C", "C", "C", "C", "C", "C", "C", "C", "C", "C", "C", "C", "C", "C", "C", "C", "C", "C", "C", "C", "C", "C", "C", "C", "C", "C", "C", "C", "C", "C", "C", "C", "C", "C", "C", "C", "C", "C", "C", "C", "C", "C", "C", "C", "C", "C", "C", "C", "C", "C", "C", "C", "C", "C", "C", "C", "C", "C", "C", "C", "C", "C", "C", "C", "C", "C", "C", "C", "C", "C", "C", "C", "C", "C", "C", "C", "C", "C", "C", "C", "C", "C", "C", "C", "C", "C", "C", "C", "C", "C", "C", "C", "C", "C", "C", "C", "C", "C", "C", "C", "C", "C", "C", "C", "Sb", "Sb", "Sb", "Sb", "Sb", "Sb", "Sb", "Sb", "Sb", "Sb", "Sb", "Sb", "Sb", "Sb", "Sb", "Sb", "Sb", "Sb", "Sb", "Sb", "Sb", "Sb", "Sb", "Sb", "Sb", "Sb", "Sb", "Sb", "Sb", "Sb", "Sb", "Sb", "Sb", "Sb", "Sb", "Sb"], "positions_angstrom": [[-4.344, 3.776, 5.5], [-4.344, 6.292, 5.5], [-4.344, 8.807, 5.5], [-4.344, 11.323, 5.5], [0.687, 1.26, 5.5], [0.687, 3.776, 5.5], [0.687, 6.292, 5.5], [0.687, 8.807, 5.5], [-0.688, 3.776, 5.5], [-0.688, 6.292, 5.5], [-0.688, 8.808, 5.5], [-5.72, 3.776, 5.5], [-5.72, 6.292, 5.5], [-5.72, 8.808, 5.5], [-5.72, 11.323, 5.5], [-0.688, 1.26, 5.5], [-3.866, 2.517, 6.179], [-3.866, 5.033, 6.179], [-3.866, 7.549, 6.179], [-3.866, 10.065, 6.179], [-8.898, 5.033, 6.179], [1.165, 2.517, 6.179], [1.165, 5.033, 6.179], [1.165, 7.549, 6.179], [-1.166, 2.518, 6.179], [-1.166, 5.034, 6.179], [-1.166, 7.549, 6.179], [-1.166, 10.065, 6.179], [-6.198, 5.034, 6.179], [-6.198, 7.549, 6.179], [-6.198, 10.065, 6.179], [3.866, 7.549, 6.179], [-5.032, 2.517, 7.237], [-5.032, 5.033, 7.237], [-5.032, 7.549, 7.237], [-5.032, 10.065, 7.237], [-0.0, 0.001, 7.237], [-0.0, 2.517, 7.237], [-0.0, 5.033, 7.237], [-0.0, 7.549, 7.237], [-2.516, 2.517, 6.983], [-2.516, 5.033, 6.983], [-2.516, 7.549, 6.983], [-2.516, 10.065, 6.983], [-7.548, 5.033, 6.983], [-7.548, 7.549, 6.983], [2.516, 5.033, 6.983], [2.516, 7.549, 6.983], [-2.516, 3.775, 7.928], [-2.516, 6.291, 7.928], [-2.516, 8.806, 7.928], [-7.548, 3.775, 7.928], [-7.548, 6.291, 7.928], [2.516, 3.775, 7.928], [2.516, 6.291, 7.928], [-2.516, 1.259, 7.928], [-5.032, 3.775, 8.072], [-5.032, 6.291, 8.072], [-5.032, 8.807, 8.072], [-5.032, 11.323, 8.072], [-0.0, 1.259, 8.072], [-0.0, 3.775, 8.072], [-0.0, 6.291, 8.072], [-0.0, 8.807, 8.072], [-3.774, 3.774, 8.896], [-3.774, 6.29, 8.896], [-3.774, 8.806, 8.896], [-3.774, 11.322, 8.896], [-8.806, 6.29, 8.896], [1.258, 3.774, 8.896], [1.258, 6.29, 8.896], [1.258, 8.806, 8.896], [-1.258, 3.774, 8.896], [-1.258, 6.29, 8.896], [-1.258, 8.806, 8.896], [-6.29, 3.774, 8.896], [-6.29, 6.29, 8.896], [-6.29, 8.806, 8.896], [3.774, 6.29, 8.896], [-1.258, 1.258, 8.896], [-3.752, 2.512, 9.786], [-3.751, 5.035, 9.782], [-3.752, 7.545, 9.783], [-3.752, 10.066, 9.784], [-8.779, 5.033, 9.779], [1.28, 2.516, 9.788], [1.281, 5.037, 9.788], [1.282, 7.542, 9.79], [-1.282, 2.512, 9.786], [-1.284, 5.036, 9.783], [-1.282, 7.542, 9.785], [-1.28, 10.063, 9.782], [-6.313, 5.037, 9.782], [-6.315, 7.546, 9.783], [-6.314, 10.068, 9.789], [3.748, 7.547, 9.785], [-5.033, 2.514, 10.614], [-5.032, 5.04, 10.611], [-5.035, 7.543, 10.613], [-5.035, 10.069, 10.618], [0.002, 0.003, 10.604], [-0.002, 2.514, 10.618], [-0.004, 5.038, 10.614], [0.002, 7.537, 10.62], [-2.517, 2.508, 10.74], [-2.52, 5.032, 10.733], [-2.518, 7.545, 10.732], [-2.514, 10.063, 10.728], [-7.544, 5.036, 10.732], [-7.547, 7.552, 10.738], [2.517, 5.037, 10.75], [2.515, 7.543, 10.751], [-2.523, 3.764, 11.656], [-2.522, 6.29, 11.666], [-2.518, 8.808, 11.656], [-7.542, 3.771, 11.652], [-7.541, 6.299, 11.666], [2.509, 3.782, 11.672], [2.517, 6.29, 11.701], [-2.512, 1.25, 11.683], [-0.002, 8.785, 11.448], [-5.034, 3.798, 11.445], [-5.032, 6.289, 11.476], [-5.034, 8.793, 11.441], [-5.028, 11.352, 11.455], [0.006, 1.236, 11.456], [-0.007, 3.794, 11.443], [-0.004, 6.28, 11.486], [-3.874, 3.781, 12.46], [-3.865, 6.287, 12.49], [-3.865, 8.798, 12.452], [-3.846, 11.334, 12.46], [-8.876, 6.278, 12.475], [1.14, 3.787, 12.458], [1.157, 6.28, 12.534], [1.166, 8.789, 12.487], [-1.183, 3.776, 12.458], [-1.19, 6.279, 12.484], [-1.177, 8.797, 12.464], [-6.199, 3.784, 12.461], [-6.2, 6.298, 12.494], [-6.206, 8.8, 12.486], [3.88, 6.307, 12.509], [-1.148, 1.246, 12.491], [-4.345, 2.517, 13.14], [-4.216, 5.02, 13.284], [-4.258, 7.561, 13.238], [-4.318, 10.064, 13.137], [-9.175, 5.024, 13.269], [0.702, 2.521, 13.161], [0.746, 5.005, 13.31], [0.76, 7.549, 13.264], [-0.707, 2.515, 13.151], [-0.873, 5.014, 13.266], [-0.805, 7.551, 13.243], [-0.709, 10.065, 13.138], [-5.851, 5.027, 13.283], [-5.811, 7.561, 13.254], [-5.714, 10.068, 13.142], [4.301, 7.557, 13.318], [-0.257, 7.934, 15.377], [2.368, 12.392, 15.044], [-2.301, 12.447, 15.082], [-6.321, 12.787, 15.485], [0.445, 15.697, 15.386], [-3.688, 16.71, 15.376], [-2.318, 9.874, 16.611], [0.14, 13.358, 16.909], [-4.08, 13.886, 16.94], [1.906, 9.82, 16.415], [-1.406, 17.715, 16.782], [4.526, 13.111, 17.031], [1.634, 6.797, 18.949], [4.15, 10.571, 18.949], [-0.043, 10.99, 18.949], [-4.236, 11.409, 18.949], [2.473, 14.764, 18.949], [-1.721, 15.183, 18.949], [-0.323, 8.334, 20.459], [2.193, 12.108, 20.459], [-2.0, 12.528, 20.459], [-6.193, 12.947, 20.459], [0.516, 16.302, 20.459], [-3.677, 16.721, 20.459], [-2.28, 9.872, 22.73], [0.236, 13.646, 22.73], [-3.957, 14.065, 22.73], [1.914, 9.453, 22.73], [-1.441, 17.839, 22.73], [4.43, 13.226, 22.73], [1.634, 6.797, 24.24], [4.15, 10.571, 24.24], [-0.043, 10.99, 24.24], [-4.236, 11.409, 24.24], [2.473, 14.764, 24.24], [-1.721, 15.183, 24.24]]}, "structure_relaxed_by_DFT": {"cell_angstrom": [[5.032, 7.548, 0.0], [-10.064, 5.032, 0.0], [0.0, 0.0, 29.74]], "elements": ["C", "C", "C", "C", "C", "C", "C", "C", "C", "C", "C", "C", "C", "C", "C", "C", "C", "C", "C", "C", "C", "C", "C", "C", "C", "C", "C", "C", "C", "C", "C", "C", "C", "C", "C", "C", "C", "C", "C", "C", "C", "C", "C", "C", "C", "C", "C", "C", "C", "C", "C", "C", "C", "C", "C", "C", "C", "C", "C", "C", "C", "C", "C", "C", "C", "C", "C", "C", "C", "C", "C", "C", "C", "C", "C", "C", "C", "C", "C", "C", "C", "C", "C", "C", "C", "C", "C", "C", "C", "C", "C", "C", "C", "C", "C", "C", "C", "C", "C", "C", "C", "C", "C", "C", "C", "C", "C", "C", "C", "C", "C", "C", "C", "C", "C", "C", "C", "C", "C", "C", "C", "C", "C", "C", "C", "C", "C", "C", "C", "C", "C", "C", "C", "C", "C", "C", "C", "C", "C", "C", "C", "C", "C", "C", "C", "C", "C", "C", "C", "C", "C", "C", "C", "C", "C", "C", "C", "C", "C", "C", "Sb", "Sb", "Sb", "Sb", "Sb", "Sb", "Sb", "Sb", "Sb", "Sb", "Sb", "Sb", "Sb", "Sb", "Sb", "Sb", "Sb", "Sb", "Sb", "Sb", "Sb", "Sb", "Sb", "Sb", "Sb", "Sb", "Sb", "Sb", "Sb", "Sb", "Sb", "Sb", "Sb", "Sb", "Sb", "Sb"], "positions_angstrom": [[-4.344, 3.776, 5.5], [-4.344, 6.292, 5.5], [-4.344, 8.807, 5.5], [-4.344, 11.323, 5.5], [0.687, 1.26, 5.5], [0.687, 3.776, 5.5], [0.687, 6.292, 5.5], [0.687, 8.807, 5.5], [-0.688, 3.776, 5.5], [-0.688, 6.292, 5.5], [-0.688, 8.808, 5.5], [-5.72, 3.776, 5.5], [-5.72, 6.292, 5.5], [-5.72, 8.808, 5.5], [-5.72, 11.323, 5.5], [-0.688, 1.26, 5.5], [-3.866, 2.517, 6.179], [-3.866, 5.033, 6.179], [-3.866, 7.549, 6.179], [-3.866, 10.065, 6.179], [-8.898, 5.033, 6.179], [1.165, 2.517, 6.179], [1.165, 5.033, 6.179], [1.165, 7.549, 6.179], [-1.166, 2.518, 6.179], [-1.166, 5.034, 6.179], [-1.166, 7.549, 6.179], [-1.166, 10.065, 6.179], [-6.198, 5.034, 6.179], [-6.198, 7.549, 6.179], [-6.198, 10.065, 6.179], [3.866, 7.549, 6.179], [-5.032, 2.517, 7.237], [-5.032, 5.033, 7.237], [-5.032, 7.549, 7.237], [-5.032, 10.065, 7.237], [-0.0, 0.001, 7.237], [-0.0, 2.517, 7.237], [-0.0, 5.033, 7.237], [-0.0, 7.549, 7.237], [-2.516, 2.517, 6.983], [-2.516, 5.033, 6.983], [-2.516, 7.549, 6.983], [-2.516, 10.065, 6.983], [-7.548, 5.033, 6.983], [-7.548, 7.549, 6.983], [2.516, 5.033, 6.983], [2.516, 7.549, 6.983], [-2.516, 3.775, 7.928], [-2.516, 6.291, 7.928], [-2.516, 8.806, 7.928], [-7.548, 3.775, 7.928], [-7.548, 6.291, 7.928], [2.516, 3.775, 7.928], [2.516, 6.291, 7.928], [-2.516, 1.259, 7.928], [-5.032, 3.775, 8.072], [-5.032, 6.291, 8.072], [-5.032, 8.807, 8.072], [-5.032, 11.323, 8.072], [-0.0, 1.259, 8.072], [-0.0, 3.775, 8.072], [-0.0, 6.291, 8.072], [-0.0, 8.807, 8.072], [-3.774, 3.774, 8.896], [-3.774, 6.29, 8.896], [-3.774, 8.806, 8.896], [-3.774, 11.322, 8.896], [-8.806, 6.29, 8.896], [1.258, 3.774, 8.896], [1.258, 6.29, 8.896], [1.258, 8.806, 8.896], [-1.258, 3.774, 8.896], [-1.258, 6.29, 8.896], [-1.258, 8.806, 8.896], [-6.29, 3.774, 8.896], [-6.29, 6.29, 8.896], [-6.29, 8.806, 8.896], [3.774, 6.29, 8.896], [-1.258, 1.258, 8.896], [-3.751, 2.511, 9.788], [-3.752, 5.028, 9.782], [-3.753, 7.55, 9.78], [-3.752, 10.065, 9.78], [-8.781, 5.032, 9.778], [1.281, 2.521, 9.782], [1.281, 5.034, 9.79], [1.284, 7.545, 9.797], [-1.285, 2.512, 9.784], [-1.285, 5.031, 9.782], [-1.277, 7.545, 9.786], [-1.278, 10.06, 9.779], [-6.311, 5.033, 9.777], [-6.313, 7.554, 9.782], [-6.314, 10.068, 9.79], [3.751, 7.546, 9.795], [-5.03, 2.51, 10.623], [-5.032, 5.028, 10.613], [-5.036, 7.555, 10.617], [-5.036, 10.071, 10.623], [0.007, -0.001, 10.619], [-0.004, 2.516, 10.609], [-0.007, 5.031, 10.615], [0.009, 7.542, 10.635], [-2.522, 2.506, 10.745], [-2.524, 5.022, 10.732], [-2.518, 7.542, 10.718], [-2.512, 10.062, 10.712], [-7.544, 5.04, 10.714], [-7.543, 7.561, 10.734], [2.52, 5.039, 10.755], [2.515, 7.543, 10.766], [-2.535, 3.755, 11.67], [-2.523, 6.285, 11.644], [-2.515, 8.796, 11.63], [-7.541, 3.781, 11.619], [-7.538, 6.306, 11.644], [2.509, 3.789, 11.679], [2.524, 6.284, 11.716], [-2.509, 1.253, 11.696], [0.003, 8.807, 11.486], [-5.039, 3.768, 11.47], [-5.032, 6.289, 11.451], [-5.036, 8.821, 11.47], [-5.019, 11.324, 11.482], [0.014, 1.26, 11.453], [-0.024, 3.773, 11.45], [0.001, 6.274, 11.481], [-3.894, 3.772, 12.488], [-3.865, 6.286, 12.452], [-3.844, 8.814, 12.435], [-3.822, 11.328, 12.429], [-8.863, 6.303, 12.455], [1.13, 3.78, 12.441], [1.159, 6.263, 12.536], [1.158, 8.811, 12.535], [-1.198, 3.754, 12.473], [-1.189, 6.275, 12.45], [-1.192, 8.802, 12.452], [-6.221, 3.774, 12.44], [-6.198, 6.29, 12.447], [-6.192, 8.822, 12.515], [3.906, 6.296, 12.537], [-1.126, 1.251, 12.464], [-4.286, 2.532, 13.339], [-4.208, 5.043, 13.267], [-4.233, 7.556, 13.207], [-4.099, 10.067, 13.25], [-9.145, 5.043, 13.244], [0.769, 2.539, 13.222], [0.744, 4.986, 13.312], [0.757, 7.528, 13.282], [-0.768, 2.49, 13.254], [-0.896, 5.016, 13.26], [-0.82, 7.534, 13.234], [-0.916, 10.061, 13.259], [-5.884, 5.037, 13.248], [-5.807, 7.539, 13.235], [-5.77, 10.074, 13.346], [4.315, 7.573, 13.298], [-0.088, 7.585, 15.355], [2.548, 12.748, 14.941], [-2.455, 12.615, 14.915], [-6.438, 13.235, 15.311], [0.081, 15.087, 15.309], [-3.693, 16.38, 15.211], [-2.532, 9.895, 14.952], [-0.053, 12.436, 16.865], [-4.146, 13.774, 16.932], [1.417, 10.262, 15.478], [-1.186, 17.694, 15.542], [4.651, 12.652, 17.044], [1.697, 6.351, 19.044], [4.213, 10.125, 19.044], [0.019, 10.544, 19.044], [-4.174, 10.964, 19.044], [2.535, 14.318, 19.044], [-1.658, 14.738, 19.044], [-0.26, 7.889, 20.554], [2.256, 11.663, 20.554], [-1.937, 12.082, 20.554], [-6.131, 12.501, 20.554], [0.578, 15.856, 20.554], [-3.615, 16.275, 20.554], [-2.217, 9.426, 22.825], [0.299, 13.2, 22.825], [-3.894, 13.62, 22.825], [1.976, 9.007, 22.825], [-1.378, 17.394, 22.825], [4.492, 12.781, 22.825], [1.697, 6.351, 24.335], [4.213, 10.125, 24.335], [0.019, 10.544, 24.335], [-4.174, 10.964, 24.335], [2.535, 14.318, 24.335], [-1.658, 14.738, 24.335]]}, "work_of_adhesion_is_capped": "The calculated work to part is larger than the metal's own work of cohesion, so the work of adhesion is the latter. The work to part is the interface's, and a margin of under about 0.1 J/m² doesn't settle which would break first.", "notes_on_the_results": {"warnings": ["The first layer's atoms have moved sideways against one another by 0.6 Å in rms, so that layer has turned or rearranged under the rest of the film, and the results are for that structure. In PET-MAD this placing takes 0.28 J/m² to part, against a median of 0.25 for all 16."]}, "run_times": ["search of a film's placings with PET-MAD (196 atoms): 179 s on 16 vCPUs (AMD EPYC).", "r²SCAN+rVV10 relaxation of a slab, 7 runs (36 to 196 atoms): 46 to 2,375 s each on 16 vCPUs (AMD EPYC, Intel Xeon).", "r²SCAN+rVV10 levels of a slab (196 atoms): 85 s on 16 vCPUs (Intel Xeon)."]}